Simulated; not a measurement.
{"formula": "PtHg2", "space_group": "P4/mmm", "property": "sound speeds, the Debye temperature, and rough estimates of the thermal conductivity", "method": {"name": "Christoffel's equation for sound, starting from the crystal as relaxed in r²SCAN+rVV10", "program": "dft", "run_in": "r²SCAN+rVV10", "by_quantity": ["Debye temperature, longitudinal speed of sound, transverse speed of sound: r²SCAN+rVV10, from the elastic constants"], "in_general": "The elastic constants, from strained cells in the ground state's own method, give the speeds and the Debye temperature. Cahill's model gives the conductivity of a glass, and Slack's formula a rough one for the crystal, with no scattering calculated and the anharmonicity guessed from Poisson's ratio. In our test on 51 measured crystals, with r²SCAN's elastic constants, Slack's was typically off by a factor of 2.6, either way. The ground state's own program gives the stresses. Our own scripts fit the elastic constants to them, and apply the published formulas."}, "values": {"longitudinal_sound_speed_of_a_polycrystal_in_km/s": 3.16, "shear_sound_speed_of_a_polycrystal_in_km/s": 1.43, "Debye_mean_of_the_sound_speeds_in_km/s": 1.58, "highest_sound_speed_in_any_direction_in_km/s": 3.79, "lowest_sound_speed_in_any_direction_in_km/s": 0.78, "acoustic_impedance_of_a_polycrystal_in_MRayl": 47.5, "Debye_temperature_from_the_elastic_constants_in_K": 168, "least_lattice_thermal_conductivity_at_300_K_by_Cahill's_model_in_W/(m_K)": 0.41, "lattice_thermal_conductivity_at_300_K_by_Slack's_formula_in_W/(m_K)": null}, "structure": {"cell": {"a": 4.725, "c": 2.946}, "sites": [["Pt", "1a", 0, 0, 0], ["Hg", "2e", 0, 0.5, 0.5]], "relaxed_in": "r²SCAN+rVV10", "starting_structure": "a measured one from the Crystallography Open Database"}, "notes_on_the_results": {"notes": ["Sound, from the elastic constants by the DFT code's r²SCAN+rVV10: in a polycrystal 3.16 km/s lengthwise and 1.43 in shear, from a bulk modulus of 109 GPa, a shear modulus of 31.0 GPa and a density of 15.06 g/cm³. Its acoustic impedance is 47.5 MRayl.", "The three waves' speeds in km/s are 3.35, 1.52 and 0.78 along a; 3.79, 1.52 and 1.52 along c. Over all directions they range from 0.78 to 3.79.", "Debye temperature: 168 K, from a mean speed of 1.58 km/s, which is over the single crystal's directions and weights the slowest waves most.", "Cahill's model gives 0.41 W/(m K) at 300 K for the conductivity that its lattice would have as a glass, which is roughly the least that it could have.", "In r²SCAN+rVV10 it is a metal, whose electrons carry and scatter heat, so Slack's estimate is left out."]}, "run_times": {"this_calculation": ["r²SCAN+rVV10 relaxation in a fixed cell for the elastic constants, 4 runs (3 atoms, 6,400 k-points, 1 step): 10 to 44 s each on 16 vCPUs, summing to 2.1 min."]}}